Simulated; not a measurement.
{"formula": "Pb5Zr2Ti3O15", "space_group": "Pmm2", "property": "surface energy and band edges", "of": {"face": "(0 1 0)", "terminations": ["PbO, with TiO2 at 1.90 Å, PbO at 3.82 Å, TiO2 at 5.72 Å, PbO at 7.63 Å and TiO2 at 9.55 Å beneath it as cut", "ZrO2, with PbO at 2.07 Å and ZrO2 at 4.13 Å beneath it as cut"]}, "method": {"name": "r²SCAN on a slab", "program": "dft"}, "notes": ["The cut breaks 17.3 Pb–O (2.54 to 2.92 Å) and 5.8 Zr–O (2.13 Å) bonds per nm², for the two new faces together.", "The slab's two sides differ, so its energy and stress are their means, and any pair of numbers is in the order of the terminations.", "The slab is bare and stoichiometric. A learned potential (PET-OMat) chose its cut and starting positions, from which r²SCAN relaxed it, with its middle held.", "The values leave out spin–orbit coupling.", "The remaining notes are on the crystal's structure and ground state.", "The gap in r²SCAN is typically 20 to 30% too narrow, by our tests."], "caution": "Some of these results are doubtful; see the notes after them.", "structure": {"cell": {"a": 3.986, "b": 19.749, "c": 4.356}, "sites": [["Pb", "1a", 0, 0, 0], ["Pb", "2g", 0, 0.2096, -0.0001], ["Pb", "2g", 0, 0.4034, -0.0016], ["Zr", "2h", 0.5, 0.1049, 0.4406], ["Ti", "1d", 0.5, 0.5, 0.447], ["Ti", "2h", 0.5, 0.3066, 0.4475], ["O", "1b", 0, 0.5, 0.3573], ["O", "1c", 0.5, 0, 0.3588], ["O", "1d", 0.5, 0.5, 0.8467], ["O", "2g", 0, 0.1051, 0.3404], ["O", "2g", 0, 0.3064, 0.3561], ["O", "2h", 0.5, 0.1039, 0.89], ["O", "2h", 0.5, 0.2108, 0.3495], ["O", "2h", 0.5, 0.3062, 0.8479], ["O", "2h", 0.5, 0.4034, 0.3455]], "relaxed_in": "r²SCAN", "starting_structure": "a calculated one from the Materials Project", "slab": {"atoms": 50, "thickness_A": 19.7, "surface_cell": {"a": 3.99, "b": 8.71, "gamma": 90.0}}}, "values": {"mean_surface_energy_J_per_m2": null, "ionisation_energy_eV": null, "electron_affinity_eV": null}, "ground_state": {"method": "r²SCAN", "program": "dft", "energy_above_hull_meV_per_atom": 27, "magnetic_order": "none"}, "notes_on_the_results": {"notes": ["More than 3.5 Å below the face, neighbouring atoms move 0.5 Å against each other as the slab relaxes, so it may no longer be a piece of this crystal. So its figures are unreliable, and none is given as a value."], "on_the_method": {"known_error": "None applies, since it gives no value."}}, "run_times": {"this_property": ["The learned potential PET-OMat, first guess at the structure, which DFT may not use (25 atoms): 10 s on 4 vCPUs (AMD EPYC).", "The learned potential PET-OMat, screening and relaxations of candidate slabs, 4 runs (at most 128 atoms): from 90 s (1 face) to 8.7 min (14 faces) on 16 vCPUs (AMD EPYC), summing to 15 min.", "r²SCAN single point, 19 runs: from 15 s (75 atoms, 3 k-points, cell with vacuum) to 8.8 min (125 atoms, 42 k-points, cell with vacuum) on 16 vCPUs (AMD EPYC), summing to 48 min.", "r²SCAN single point, 4 runs: from 22 s (25 atoms, 42 k-points) to 50 s (50 atoms, 8 k-points, cell with vacuum) on 4 vCPUs (AMD EPYC), summing to 2.2 min.", "r²SCAN relaxation in a fixed cell, 5 runs (cell with vacuum): from 36 s (50 atoms, 10 k-points, 9 steps) to 88 s (100 atoms, 10 k-points, 9 steps) on 16 vCPUs (AMD EPYC), summing to 4.8 min.", "r²SCAN single point with band energies, 2 runs (cell with vacuum): 2.5 min (125 atoms, 10 k-points, bands at 15 k-points) and 2.7 min (100 atoms, 18 k-points, bands at 26 k-points) on 16 vCPUs (AMD EPYC).", "r²SCAN single point with band energies, 2 runs (25 atoms, 30 k-points, bands at 1 k-point): 17 to 18 s each on 4 vCPUs (AMD EPYC).", "HSE06 single point with band energies (25 atoms, 30 k-points, bands at 5 k-points): 51 s on 16 vCPUs (AMD EPYC).", "HSE06 single point, 2 runs (cell with vacuum): 1.9 min (50 atoms, 8 k-points) and 2.2 min (75 atoms, 3 k-points) on 16 vCPUs (AMD EPYC).", "Together these used 21 vCPU-hours.", "These runs were for 7 cuts of its faces together."]}}